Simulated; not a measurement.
{"formula": "Ba2CaTe3", "space_group": "P-3m1", "property": "surface energy and band edges", "of": {"face": "(1 0 -1 0)", "termination": "BaTe, with CaTe at 1.38 Å beneath it as cut"}, "method": {"name": "r²SCAN+rVV10 on a slab, with HSE06 for the band edges that are marked so", "program": "dft", "known_error": "In our tests on ten faces, ionisation energies were on average 0.4 eV off in HSE06 and 0.8 in r²SCAN, and up to 1.1 and 1.7 too low (MgO), and seven faces' affinities 0.3 and 0.4 eV off on average, and up to 0.9 and 1.2; the surface energy is untested."}, "notes": ["The band edges are the crystal's own, and leave out the face's states in the gap.", "The cut breaks 10.6 Ba–Te (3.47 Å) and 3.5 Ca–Te (3.26 Å) bonds per nm², for the two new faces together.", "The slab is bare and stoichiometric. A learned potential (PET-OMat) chose its cut and starting positions, from which r²SCAN+rVV10 relaxed it, with its middle held. A reconstruction may have been missed.", "The remaining notes are on the crystal's structure and ground state.", "The gap in r²SCAN+rVV10 is typically 20 to 30% too narrow, by our tests.", "With spin–orbit coupling a gap in r²SCAN+rVV10 is usually too narrow, so it needn't be nearer the real one than the gap without."], "caution": "Some of these results are doubtful; see the notes after them.", "values": {"surface_energy_J_per_m2": 0.81, "ionisation_energy_eV": 5.03, "electron_affinity_eV": 3.23, "ionisation_energy_hse06_eV": 5.25, "electron_affinity_hse06_eV": 3.07, "gap_at_face_eV": 1.18, "filled_surface_states_above_valence_top_eV": 0.61, "tensile_surface_stress_averaged_over_directions_N_per_m": 0.4, "outer_atoms_move_out_from_slab_middle_A": {"Ba": -0.15, "Te": 0.16}}, "structure": {"cell": {"a": 4.797, "c": 11.804}, "sites": [["Ba", "2d", "1/3", "2/3", 0.3227], ["Ca", "1a", 0, 0, 0], ["Te", "1b", 0, 0, 0.5], ["Te", "2d", "1/3", "2/3", 0.8551]], "relaxed_in": "r²SCAN+rVV10", "starting_structure": "a calculated one from the Open Quantum Materials Database", "slab": {"atoms": 36, "thickness_A": 24.9, "surface_cell": {"a": 4.8, "b": 11.8, "gamma": 90.0}}}, "ground_state": {"method": "r²SCAN+rVV10", "program": "dft", "energy_above_hull_meV_per_atom": 24, "magnetic_order": "none"}, "notes_on_the_results": {"notes": ["Relaxing forms new Ba–Te bonds of 3.49 Å in place of severed ones.", "It moves Te atoms by up to 1.5 Å, so the values are of a face that has rearranged, and may no longer end as it was cut.", "The values leave out spin–orbit coupling, which takes the crystal's gap from 1.79 to 1.55 eV, and can move both band edges.", "Another cut of this face gives 0.77 J/m²."]}, "run_times": {"this_property": ["The learned potential PET-OMat, first guess at the structure, which DFT may not use (6 atoms): 11 s on 4 vCPUs (AMD EPYC).", "The learned potential PET-OMat, screening and relaxations of candidate slabs, 3 runs (at most 128 atoms): from 41 s (1 face) to 2.3 min (13 faces) on 16 vCPUs, summing to 3.8 min.", "r²SCAN+rVV10 relaxation in a fixed cell, 10 runs (cell with vacuum): from 25 s (24 atoms, 8 k-points, 4 steps) to 2.2 min (72 atoms, 4 k-points, 5 steps) on 16 vCPUs (Intel Xeon), summing to 12 min.", "r²SCAN+rVV10 single point, 13 runs (cell with vacuum): from 19 s (24 atoms, 10 k-points) to 3.0 min (72 atoms, 6 k-points) on 16 vCPUs (Intel Xeon), summing to 11 min.", "r²SCAN+rVV10 single point, 6 runs: from 7 s (6 atoms, 60 k-points) to 38 s (24 atoms, 6 k-points, cell with vacuum) on 4 vCPUs (Intel Xeon), summing to 2.0 min.", "r²SCAN+rVV10 single point with band energies, 5 runs (cell with vacuum): from 74 s (36 atoms, 10 k-points, bands at 18 k-points) to 6.3 min (72 atoms, 6 k-points, bands at 14 k-points) on 16 vCPUs (Intel Xeon), summing to 16 min.", "r²SCAN+rVV10 single point with band energies, 2 runs (6 atoms, bands at 1 k-point): 7 s (36 k-points) and 8 s (50 k-points) on 4 vCPUs (Intel Xeon).", "HSE06 single point with band energies (6 atoms, 50 k-points, bands at 1 k-point): 18 s on 16 vCPUs (AMD EPYC).", "HSE06 single point, 5 runs (cell with vacuum): from 63 s (30 atoms, 3 k-points) to 4.0 min (48 atoms, 2 k-points) on 16 vCPUs (Intel Xeon), summing to 12 min.", "Together these used 15 vCPU-hours.", "These runs were for 5 cuts of its faces together."]}}